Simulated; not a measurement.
{"series": "on amorphous SiO₂ with 4.1 OH per nm²: first SiHL₃ binds at O–H and loses L as HL; and in this step the grafted group loses L as HL to another O–H", "what_changes": "the ligand L", "about": "These values are gathered from the members' own records, and the series may have further members that aren't given here. A pair of members is compared in the methods that have both. The methods disagree on it if two put it in opposite orders, each by more than any stated margin, and it's otherwise too close to tell if one is within that margin. Signs are counted likewise. A percentage is null where the mean size is within the margin. Agreement between methods doesn't show that they're right.", "quantities": [{"quantity": "the barrier from the lowest earlier minimum on the surface to the saddle, in eV", "methods_and_checks": ["Plane-wave PAW DFT on slabs in the DFT code, with no zero-point terms. A learned potential proposed the structures, r²SCAN+rVV10 converged them, and any other method is a single point on those. This sort of step missed our check against measurements. Against 4 measured apparent activation energies, of silanes with silica's OH and of water with Al–CH₃, with zero-point terms added, r²SCAN+rVV10 was off by 0.27 eV on average (31% of their mean size), and too low in 2. On the same structures the error was 0.26 eV (30%) in HSE06-D3(BJ), 0.28 eV (33%) in rev-vdW-DF2, 0.48 eV (56%) in RPBE. Of 5 differences over 0.3 eV between those cases, r²SCAN+rVV10 had the right sign in 3, and was off by 0.45 eV (55%) on average. One reference was measured in supercritical CO₂, and one is our slope through two measured rates. No barrier of a metal precursor, or on a nitride, was checked. As a rough test of energies, one molecule's ligand exchanges in r²SCAN+rVV10 released this share of a whole cycle's measured heat, which includes the film's condensation: 72% for Al₂O₃. RPBE has no dispersion term, so can put a state that dispersion binds, as it does a large adsorbed molecule, far too high. The methods' agreement is therefore also counted without it. A value “on a cluster” is a hybrid's on the slab, corrected to the named method on a cluster that is cut from it, and so isn't independent of that hybrid's."], "members": [{"member": "Cl", "note": "Its first exchange was kept to paired silanols, and so may be at another site than that exchange's own record has. It lies at whichever site of one amorphous patch its own search chose, so a difference from another member can be that of their sites.", "r²SCAN+rVV10": 1.07, "CCSD(T) on a cluster": 1.22, "HSE06-D3(BJ)": 1.13, "rev-vdW-DF2": 1.03, "RPBE": 1.18, "ωB97M-V": 1.16}, {"member": "NMe₂", "note": "Its first exchange was kept to paired silanols, and so may be at another site than that exchange's own record has. It lies at whichever site of one amorphous patch its own search chose, so a difference from another member can be that of their sites.", "r²SCAN+rVV10": 0.53, "CCSD(T) on a cluster": 0.58, "HSE06-D3(BJ)": 0.61, "rev-vdW-DF2": 0.52, "RPBE": 0.48, "ωB97M-V": 0.55}], "agreement": {"margin": 0.03, "all methods but CCSD(T) on a cluster and RPBE": {"on_each_member's_sign": {"agree": 2, "disagree": 0}, "on_each_pair's_order": {"agree": 1, "disagree": 0}}, "all methods": {"on_each_member's_sign": {"agree": 2, "disagree": 0}, "on_each_pair's_order": {"agree": 1, "disagree": 0}}, "HSE06-D3(BJ) against r²SCAN+rVV10": {"on_each_member's_sign": {"agree": 2, "disagree": 0}, "on_each_pair's_order": {"agree": 1, "disagree": 0}, "mean_difference": 0.07, "mean_absolute_difference_as_percent_of_the_mean_size": 8.7, "mean_absolute_difference_in_changes_between_members_as_percent_of_their_mean_size": 3.7}, "rev-vdW-DF2 against r²SCAN+rVV10": {"on_each_member's_sign": {"agree": 2, "disagree": 0}, "on_each_pair's_order": {"agree": 1, "disagree": 0}, "mean_difference": -0.025, "mean_absolute_difference_as_percent_of_the_mean_size": 3.1, "mean_absolute_difference_in_changes_between_members_as_percent_of_their_mean_size": 5.6}, "ωB97M-V against r²SCAN+rVV10": {"on_each_member's_sign": {"agree": 2, "disagree": 0}, "on_each_pair's_order": {"agree": 1, "disagree": 0}, "mean_difference": 0.055, "mean_absolute_difference_as_percent_of_the_mean_size": 6.9, "mean_absolute_difference_in_changes_between_members_as_percent_of_their_mean_size": 13.0}, "CCSD(T) on a cluster against r²SCAN+rVV10": {"on_each_member's_sign": {"agree": 2, "disagree": 0}, "on_each_pair's_order": {"agree": 1, "disagree": 0}, "mean_difference": 0.1, "mean_absolute_difference_as_percent_of_the_mean_size": 12.5, "mean_absolute_difference_in_changes_between_members_as_percent_of_their_mean_size": 18.5}, "RPBE against r²SCAN+rVV10": {"on_each_member's_sign": {"agree": 2, "disagree": 0}, "on_each_pair's_order": {"agree": 1, "disagree": 0}, "mean_difference": 0.03, "mean_absolute_difference_as_percent_of_the_mean_size": 10.0, "mean_absolute_difference_in_changes_between_members_as_percent_of_their_mean_size": 29.6}}}, {"quantity": "the largest rise on the whole way from the reactants to the products, any desorption included, in eV", "methods_and_checks": ["Plane-wave PAW DFT on slabs in the DFT code, with no zero-point terms. A learned potential proposed the structures, r²SCAN+rVV10 converged them, and any other method is a single point on those. This sort of step missed our check against measurements. Against 4 measured apparent activation energies, of silanes with silica's OH and of water with Al–CH₃, with zero-point terms added, r²SCAN+rVV10 was off by 0.27 eV on average (31% of their mean size), and too low in 2. On the same structures the error was 0.26 eV (30%) in HSE06-D3(BJ), 0.28 eV (33%) in rev-vdW-DF2, 0.48 eV (56%) in RPBE. Of 5 differences over 0.3 eV between those cases, r²SCAN+rVV10 had the right sign in 3, and was off by 0.45 eV (55%) on average. One reference was measured in supercritical CO₂, and one is our slope through two measured rates. No barrier of a metal precursor, or on a nitride, was checked. As a rough test of energies, one molecule's ligand exchanges in r²SCAN+rVV10 released this share of a whole cycle's measured heat, which includes the film's condensation: 72% for Al₂O₃. RPBE has no dispersion term, so can put a state that dispersion binds, as it does a large adsorbed molecule, far too high. The methods' agreement is therefore also counted without it. A value “on a cluster” is a hybrid's on the slab, corrected to the named method on a cluster that is cut from it, and so isn't independent of that hybrid's."], "members": [{"member": "Cl", "note": "Its first exchange was kept to paired silanols, and so may be at another site than that exchange's own record has. It lies at whichever site of one amorphous patch its own search chose, so a difference from another member can be that of their sites.", "r²SCAN+rVV10": 1.07, "CCSD(T) on a cluster": 1.22, "HSE06-D3(BJ)": 1.13, "rev-vdW-DF2": 1.03, "RPBE": 1.18, "ωB97M-V": 1.16}, {"member": "NMe₂", "note": "Its first exchange was kept to paired silanols, and so may be at another site than that exchange's own record has. It lies at whichever site of one amorphous patch its own search chose, so a difference from another member can be that of their sites.", "r²SCAN+rVV10": 0.53, "CCSD(T) on a cluster": 0.58, "HSE06-D3(BJ)": 0.61, "rev-vdW-DF2": 0.52, "RPBE": 0.48, "ωB97M-V": 0.55}], "agreement": {"margin": 0.03, "all methods but CCSD(T) on a cluster and RPBE": {"on_each_member's_sign": {"agree": 2, "disagree": 0}, "on_each_pair's_order": {"agree": 1, "disagree": 0}}, "all methods": {"on_each_member's_sign": {"agree": 2, "disagree": 0}, "on_each_pair's_order": {"agree": 1, "disagree": 0}}, "HSE06-D3(BJ) against r²SCAN+rVV10": {"on_each_member's_sign": {"agree": 2, "disagree": 0}, "on_each_pair's_order": {"agree": 1, "disagree": 0}, "mean_difference": 0.07, "mean_absolute_difference_as_percent_of_the_mean_size": 8.7, "mean_absolute_difference_in_changes_between_members_as_percent_of_their_mean_size": 3.7}, "rev-vdW-DF2 against r²SCAN+rVV10": {"on_each_member's_sign": {"agree": 2, "disagree": 0}, "on_each_pair's_order": {"agree": 1, "disagree": 0}, "mean_difference": -0.025, "mean_absolute_difference_as_percent_of_the_mean_size": 3.1, "mean_absolute_difference_in_changes_between_members_as_percent_of_their_mean_size": 5.6}, "ωB97M-V against r²SCAN+rVV10": {"on_each_member's_sign": {"agree": 2, "disagree": 0}, "on_each_pair's_order": {"agree": 1, "disagree": 0}, "mean_difference": 0.055, "mean_absolute_difference_as_percent_of_the_mean_size": 6.9, "mean_absolute_difference_in_changes_between_members_as_percent_of_their_mean_size": 13.0}, "CCSD(T) on a cluster against r²SCAN+rVV10": {"on_each_member's_sign": {"agree": 2, "disagree": 0}, "on_each_pair's_order": {"agree": 1, "disagree": 0}, "mean_difference": 0.1, "mean_absolute_difference_as_percent_of_the_mean_size": 12.5, "mean_absolute_difference_in_changes_between_members_as_percent_of_their_mean_size": 18.5}, "RPBE against r²SCAN+rVV10": {"on_each_member's_sign": {"agree": 2, "disagree": 0}, "on_each_pair's_order": {"agree": 1, "disagree": 0}, "mean_difference": 0.03, "mean_absolute_difference_as_percent_of_the_mean_size": 10.0, "mean_absolute_difference_in_changes_between_members_as_percent_of_their_mean_size": 29.6}}}, {"quantity": "the reaction energy, in eV", "methods_and_checks": ["Plane-wave PAW DFT on slabs in the DFT code, with no zero-point terms. A learned potential proposed the structures, r²SCAN+rVV10 converged them, and any other method is a single point on those. This sort of step missed our check against measurements. Against 4 measured apparent activation energies, of silanes with silica's OH and of water with Al–CH₃, with zero-point terms added, r²SCAN+rVV10 was off by 0.27 eV on average (31% of their mean size), and too low in 2. On the same structures the error was 0.26 eV (30%) in HSE06-D3(BJ), 0.28 eV (33%) in rev-vdW-DF2, 0.48 eV (56%) in RPBE. Of 5 differences over 0.3 eV between those cases, r²SCAN+rVV10 had the right sign in 3, and was off by 0.45 eV (55%) on average. One reference was measured in supercritical CO₂, and one is our slope through two measured rates. No barrier of a metal precursor, or on a nitride, was checked. As a rough test of energies, one molecule's ligand exchanges in r²SCAN+rVV10 released this share of a whole cycle's measured heat, which includes the film's condensation: 72% for Al₂O₃. RPBE has no dispersion term, so can put a state that dispersion binds, as it does a large adsorbed molecule, far too high. The methods' agreement is therefore also counted without it. A value “on a cluster” is a hybrid's on the slab, corrected to the named method on a cluster that is cut from it, and so isn't independent of that hybrid's."], "members": [{"member": "Cl", "note": "Its first exchange was kept to paired silanols, and so may be at another site than that exchange's own record has. It lies at whichever site of one amorphous patch its own search chose, so a difference from another member can be that of their sites.", "r²SCAN+rVV10": 0.32, "CCSD(T) on a cluster": 0.21, "HSE06-D3(BJ)": 0.38, "rev-vdW-DF2": 0.32, "RPBE": 0.14, "ωB97M-V": 0.26}, {"member": "NMe₂", "note": "Its first exchange was kept to paired silanols, and so may be at another site than that exchange's own record has. It lies at whichever site of one amorphous patch its own search chose, so a difference from another member can be that of their sites.", "r²SCAN+rVV10": 0.28, "CCSD(T) on a cluster": 0.24, "HSE06-D3(BJ)": 0.3, "rev-vdW-DF2": 0.31, "RPBE": -0.44, "ωB97M-V": 0.25}], "agreement": {"margin": 0.03, "all methods but CCSD(T) on a cluster and RPBE": {"on_each_member's_sign": {"agree": 2, "disagree": 0}, "on_each_pair's_order": {"agree": 0, "disagree": 0, "too_close_to_tell": 1}}, "all methods": {"on_each_member's_sign": {"agree": 1, "disagree": 1}, "on_each_pair's_order": {"agree": 0, "disagree": 0, "too_close_to_tell": 1}}, "HSE06-D3(BJ) against r²SCAN+rVV10": {"on_each_member's_sign": {"agree": 2, "disagree": 0}, "on_each_pair's_order": {"agree": 1, "disagree": 0}, "mean_difference": 0.04, "mean_absolute_difference_as_percent_of_the_mean_size": 13.3, "mean_absolute_difference_in_changes_between_members_as_percent_of_their_mean_size": 100.0}, "rev-vdW-DF2 against r²SCAN+rVV10": {"on_each_member's_sign": {"agree": 2, "disagree": 0}, "on_each_pair's_order": {"agree": 0, "disagree": 0, "too_close_to_tell": 1}, "mean_difference": 0.015, "mean_absolute_difference_as_percent_of_the_mean_size": 5.0, "mean_absolute_difference_in_changes_between_members_as_percent_of_their_mean_size": 75.0}, "ωB97M-V against r²SCAN+rVV10": {"on_each_member's_sign": {"agree": 2, "disagree": 0}, "on_each_pair's_order": {"agree": 0, "disagree": 0, "too_close_to_tell": 1}, "mean_difference": -0.045, "mean_absolute_difference_as_percent_of_the_mean_size": 15.0, "mean_absolute_difference_in_changes_between_members_as_percent_of_their_mean_size": 75.0}, "CCSD(T) on a cluster against r²SCAN+rVV10": {"on_each_member's_sign": {"agree": 2, "disagree": 0}, "on_each_pair's_order": {"agree": 0, "disagree": 0, "too_close_to_tell": 1}, "mean_difference": -0.075, "mean_absolute_difference_as_percent_of_the_mean_size": 25.0, "mean_absolute_difference_in_changes_between_members_as_percent_of_their_mean_size": 175.0}, "RPBE against r²SCAN+rVV10": {"on_each_member's_sign": {"agree": 1, "disagree": 1}, "on_each_pair's_order": {"agree": 1, "disagree": 0}, "mean_difference": -0.45, "mean_absolute_difference_as_percent_of_the_mean_size": 150.0, "mean_absolute_difference_in_changes_between_members_as_percent_of_their_mean_size": 1350.0}}}]}